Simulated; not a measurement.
{"subject": "Segregation of P in place of Cu to the metastable form of the Σ5 (310)[001] symmetric tilt boundary of CuAl2 (θ phase)", "series": ["Guests in place of Cu at the metastable form of the Σ5 (310)[001] symmetric tilt boundary of CuAl2 (θ phase), in which the guest changes", "P in place of Cu at the grain boundaries of CuAl2 (θ phase), in which the boundary changes"], "method": "Plane-wave PAW r²SCAN, at a cutoff of 450 eV, with no spin–orbit coupling, zero-point energy or entropy. The periodic cell has 168 sites and one guest for every 0.91 nm² of the boundary, 9.6 Å from its images. Its size is fixed, and its second boundary, whose atoms are held, is 13.4 Å away. The learned potential PET-MAD proposed forms at the boundary from 29 starts. r²SCAN relaxed 5 of those forms, mostly the likeliest to be lowest. The perfect crystal, in a cell of 96 sites, was searched likewise. Throughout, the perfect crystal included, the guest replaces one Cu atom. It may prefer another sort of site, which isn't compared here. A guest beside a vacancy wasn't tried, and a large one may lie lower there. Relaxations ran to 0.015 eV/Å, looser than the program's default, on 4 k-points with a Gaussian smearing of 0.25 eV. Each energy is a single point on 23 k-points, at a smearing of 0.15 eV, with a search for lower electronic states, extrapolated to no smearing. In those the program solves a few k-points and interpolates to the rest, which isn't its default, and the search's trials take a coarser mesh. The other cells' meshes are about as dense. The other methods are such single points on r²SCAN's lowest structures, scaled to their own volume of CuAl2: PBEsol (360 eV, lengths × 1.0011) and RPBE (360 eV, lengths × 1.0199). Neighbours are an element's atoms up to 1.25 times as far as its nearest. A Bader charge is left out where the program warned that the basins are ill-defined. A segregation energy is a form's energy less that of the guest's lowest form in the perfect crystal, so a negative one means that the boundary binds it. Whether the guest would dissolve or precipitate isn't tested.", "known_errors": "In our tests on 6 cases in conducting compounds, twice the area moved the lowest segregation energy by 0.03 eV on average (3% of the mean size, and at most 0.05 eV), and the change in the work of separation by 0.02 eV on average (2% of the mean size, and at most 0.03 eV). Harder searches on other potentials found a form over 0.05 eV lower, in the bulk or at the boundary, in 1 of 20 random cases, and on the faces in 1 of 20. The wider cells were of NiAl, RuAl and TiN, the searches were in those, ZrN and TaN, and neither had a silicide or an antisite.", "lab_check": "Too few measurements could be compared to pass or fail our segregation energies in conducting compounds. Against the only one, a loosely measured free energy in NiAl, r²SCAN bound the guest too strongly, by 438% of the measured size.", "clean_boundary": {"method": "r²SCAN", "crystal": "θ phase", "sigma": 5, "disorientation_deg": 36.87, "energy_J_m2": 0.562, "excess_volume_A": 0.13, "work_of_separation_J_m2": 2.14, "roomiest_hole_radius_A": 2.15, "roomiest_hole_radius_in_the_bulk_A": 1.85, "repeat_in_coincidence_cells": 1, "found_by": "A search of 3,098 trials on interatomic potentials, ranked by the learned PET-MAD, varied the grains' slide, the boundary's number of atoms and its repeat, at the crystal's composition. r²SCAN relaxed the lowest candidates, and this is the lowest of those that ended soundly, or the simplest that ties with it. "}, "in_the_perfect_crystal": [{"form": "in place of Cu", "r²SCAN": {"site_without_the_guest": {"neighbours": "2 Cu at a mean 2.40 Å and 8 Al at a mean 2.56 Å", "Voronoi_volume_A3": 12.1}, "guest_to_neighbours_A": {"Cu": [2.37, 2.37], "Al": [2.65, 2.65, 2.65, 2.65, 2.65, 2.65, 2.65, 2.66]}, "guest_Voronoi_volume_A3": 13.2, "largest_move_of_the_host_A": 0.1, "guest_Bader_charge_e": -2.15}}], "at_the_boundary": [{"form": "off its site, 0.8 Å from the plane, with one Cu site (the roomiest) left empty 2.8 Å away", "such_places_per_nm2": 4.39, "r²SCAN": {"site_without_the_guest": {"neighbours": "2 Cu at a mean 2.40 Å and 8 Al at a mean 2.61 Å", "Voronoi_volume_A3": 13.3}, "guest_off_that_site_A": 2.75, "guest_to_neighbours_A": {"Al": [2.38, 2.38, 2.45, 2.51, 2.51]}, "guest_Voronoi_volume_A3": 17.3, "largest_move_of_the_host_A": 1.17, "segregation_energy_eV": -0.88}}, {"form": "off its site, 0.8 Å from the plane, with one Cu site left empty 3.1 Å away", "such_places_per_nm2": 4.39, "r²SCAN": {"site_without_the_guest": {"neighbours": "2 Cu at a mean 2.40 Å and 8 Al at a mean 2.58 Å", "Voronoi_volume_A3": 12.5}, "guest_off_that_site_A": 3.15, "guest_to_neighbours_A": {"Al": [2.38, 2.42, 2.46, 2.46, 2.62, 2.64], "Cu": [3.03, 3.62]}, "guest_Voronoi_volume_A3": 16.5, "largest_move_of_the_host_A": 1.49, "segregation_energy_eV": -0.76}}, {"form": "off its site, 1.5 Å from the plane, with one Cu site left empty 1.6 Å away", "such_places_per_nm2": 4.39, "r²SCAN": {"site_without_the_guest": {"neighbours": "2 Cu at a mean 2.40 Å and 8 Al at a mean 2.57 Å", "Voronoi_volume_A3": 12.3}, "guest_off_that_site_A": 1.55, "guest_to_neighbours_A": {"Cu": [2.28], "Al": [2.36, 2.43, 2.43, 2.62]}, "guest_Voronoi_volume_A3": 16.3, "largest_move_of_the_host_A": 1.3, "guest_Bader_charge_e": -1.88, "segregation_energy_eV": -0.44}}, {"form": "in place of Cu, 1.3 Å from the plane (the tightest site)", "such_places_per_nm2": 4.39, "r²SCAN": {"site_without_the_guest": {"neighbours": "2 Cu at a mean 2.40 Å and 8 Al at a mean 2.57 Å", "Voronoi_volume_A3": 12.3}, "guest_to_neighbours_A": {"Cu": [2.28, 2.52], "Al": [2.47, 2.51, 2.53, 2.58, 2.62, 2.74, 2.76]}, "guest_Voronoi_volume_A3": 13.7, "largest_move_of_the_host_A": 0.57, "segregation_energy_eV": -0.15}}], "lowest_form": {"segregation_energy_eV": {"r²SCAN": -0.88, "PBEsol": -0.4, "RPBE": -0.63}, "agreement": "The methods agree on the sign. In r²SCAN, PBEsol and RPBE the boundary binds the guest. They span 0.48 eV, or 55% of the largest."}, "cohesion": {"method": "The cell is parted at the weakest cut that was found for the clean boundary (others may be as weak) by 13 Å of vacuum, with a dipole correction, and relaxed. The change in the work of separation is the guest's energy on the faces less that in its lowest form at the boundary (Rice and Wang's measure), so a positive one strengthens it and a negative one embrittles it. This is ideal brittle parting, with no plasticity, and it matters only as far as the guest gathers there. r²SCAN relaxed 3 of the potential's forms on the faces.", "lab_check": "Too few measurements could be compared to pass or fail our changes to cohesion in conducting compounds. r²SCAN had the right sign for 0 of 2 guests that mechanical tests find to strengthen NiAl's boundaries, or for 2 of 2 with the guest left where the cut finds it. No other compound was checked.", "doubts": ["Some of these results are doubtful; see the notes after them."], "with_the_guest_in_its_lowest_form_on_or_just_under_either_face": {"form": "in place of Cu, 0.3 Å beneath the outermost plane of a face that ends in Al and Cu, though open to the vacuum", "r²SCAN": {"site_without_the_guest": {"neighbours": "2 Cu at a mean 2.40 Å and 5 Al at a mean 2.50 Å"}, "guest_to_neighbours_A": {"Cu": [2.31, 2.31], "Al": [2.48, 2.51, 2.54, 2.64]}, "largest_move_of_the_host_A": 0.73, "guest_Bader_charge_e": -1.77, "change_in_work_function_eV": -0.01, "segregation_energy_eV": -1.41}, "change_in_work_of_separation_eV_per_guest": {"r²SCAN": -0.53, "PBEsol": -0.85, "RPBE": -0.53}, "at_this_coverage": {"r²SCAN": {"J_m2": -0.09, "percent_of_the_clean_work": -4.4}}, "agreement": "The methods agree on the sign. In r²SCAN, PBEsol and RPBE it lowers the work of separation of the boundary. They span 0.32 eV, or 38% of the largest."}, "with_the_guest_left_where_that_cut_finds_it": {"form": "in the outermost plane of a face that ends in Al and Cu, with one Cu site left empty 2.6 Å away", "r²SCAN": {"site_without_the_guest": {"neighbours": "2 Cu at a mean 2.40 Å and 5 Al at a mean 2.50 Å"}, "guest_off_that_site_A": 2.63, "guest_to_neighbours_A": {"Al": [2.33, 2.38, 2.39, 2.49]}, "largest_move_of_the_host_A": 1.45, "change_in_work_function_eV": -0.03, "segregation_energy_eV": -1.27}, "change_in_work_of_separation_eV_per_guest": {"r²SCAN": -0.39, "PBEsol": -0.45, "RPBE": -0.4}, "at_this_coverage": {"r²SCAN": {"J_m2": -0.07, "percent_of_the_clean_work": -3.2}}, "agreement": "The methods agree on the sign. In r²SCAN, PBEsol and RPBE it lowers the work of this parting, which isn't the easiest. They span 0.06 eV, or 13% of the largest."}, "notes_on_the_results": {"doubts": ["A form that counts on the faces moves three or more of the host's atoms by over 0.6 Å in this narrow cell, so its energy may depend on the coverage. "]}}, "structure": {"about": "The lowest form at the boundary, relaxed in r²SCAN, in Å, from the guest outwards. The boundary is normal to z.", "cell": [[9.599, 0.0, 0.0], [-2.4, 9.489, 0.0], [0.0, 0.0, 26.826]], "atoms": "P 0.00 0.00 0.00; Al -1.03 -1.27 1.72; Al 1.33 1.98 0.07; Al 1.23 -1.41 -1.59; Al -1.09 0.57 -2.18; Al -1.31 2.13 0.25; Al 1.32 1.02 2.57; Cu 0.10 2.91 -1.93; Cu -2.13 -2.89 0.02; Al 1.46 -2.22 2.42; Al -3.48 0.95 -0.64; Cu 2.52 -2.66 0.08; Al -1.07 -2.67 -2.29; Cu 0.10 3.19 2.05; Cu 0.12 -0.94 -3.78; Cu 0.13 -0.61 3.90; Al 1.29 1.33 -3.52; Al -3.40 -1.42 -1.64; Cu -2.28 2.80 -1.95; Al 3.74 -0.86 1.47; Al -3.47 0.97 2.11; Al -1.12 1.67 3.73; Cu 2.53 2.85 -1.86; Al 3.89 1.76 0.42; Al 3.75 0.63 -2.23; Cu -2.28 -0.55 3.80; Cu 2.49 3.11 2.11; Cu -2.32 3.26 2.17; Cu -2.26 -0.96 -3.84; Cu 2.52 -0.91 -3.73; Al -1.16 -3.99 2.13; Cu 2.56 -0.58 3.90; Al 1.22 -4.45 0.93; Al -3.52 -2.22 2.25; Al 1.20 -4.33 -1.76; Al 1.26 4.67 -0.62; Al 3.71 -2.52 -2.20; Al -3.48 1.29 -3.61; Al -1.09 -2.73 4.39; Al -1.06 3.13 -4.17; Al 1.33 -3.15 -4.13; Al -3.47 4.18 -0.22; Al -1.06 0.69 -5.33; Al 3.78 1.66 3.78; Cu 4.94 -2.72 0.05; Al 1.31 3.46 4.35; Al 1.34 1.03 5.51; Cu -4.69 2.80 -1.88; Al -3.38 -4.36 -1.80; Al 3.71 -4.03 2.01; Al 1.32 4.54 -3.47; Al -3.52 -4.73 0.84; Cu -4.68 3.18 2.17; Al -1.06 -2.51 -5.45; Al 1.34 -4.66 3.71; Al 1.34 -2.11 5.58; Al 1.34 -0.72 -6.01; Al -1.07 -0.28 6.14; Al -3.45 -3.16 -4.15; Cu 4.94 -0.57 3.81; Cu 4.93 -0.97 -3.81; Al 3.73 -2.76 4.30; Al 3.71 3.10 -4.13; Al 3.73 0.67 -5.32; Al -3.46 1.02 5.48; Al 1.34 2.51 -5.93; Al -3.49 3.47 4.39; Al -3.48 4.41 -3.51; Al -3.49 -4.63 3.68; Al -1.07 2.90 6.13; Al -3.49 -2.07 5.55; Al -3.47 -0.74 -6.05; Al 3.73 -2.49 -5.44; Al 3.75 -0.28 6.15; Cu 0.13 -4.35 5.89; Al -3.46 2.52 -5.97; Cu 0.14 -4.73 -5.72; Cu 0.14 0.92 -7.54; Cu -2.28 -4.34 5.90; Cu 2.53 -4.36 5.89; Al 3.74 2.91 6.15; Cu 2.54 -4.72 -5.71; Cu 0.14 1.35 7.74; Cu -2.25 0.91 -7.54; Al -1.06 -2.68 7.39; Cu 2.55 0.91 -7.53; Al -1.05 3.17 -7.30; Al -1.05 -1.36 -7.87; Al 1.36 -3.11 -7.31; Al 1.35 -0.89 7.97; Cu -2.25 1.35 7.75; Cu 2.55 1.35 7.75; Al 1.34 3.58 7.50; Al -3.45 -3.14 -7.32; Al 3.74 -2.69 7.38; Al -3.45 -0.89 7.96; Cu -4.67 4.73 -5.72; Al 3.74 3.16 -7.31; Cu 4.93 -4.35 5.86; Al 3.76 -1.36 -7.88; Cu -4.66 0.91 -7.54; Cu 4.94 -4.74 -5.70; Al -3.47 3.57 7.50; Cu -4.65 1.34 7.75; Al 1.35 -4.09 8.11; Al 1.35 -0.71 -9.06; Al -1.04 -4.45 -7.97; Al -1.05 -0.23 9.32; Al 1.35 2.58 -9.04; Al -3.47 -4.09 8.11; Al -3.45 -0.72 -9.06; Al -1.05 1.16 -9.72; Al -1.04 3.00 9.32; Al 3.75 -4.45 -7.96; Cu 0.16 -2.43 9.60; Al -3.44 2.58 -9.04; Cu 0.16 -2.87 -9.61; Al 3.75 -0.23 9.31; Cu -2.25 -2.43 9.60; Al 1.35 1.66 9.99; Cu 2.55 -2.44 9.60; Cu -2.24 -2.86 -9.62; Cu 2.56 -2.86 -9.61; Al 3.75 1.16 -9.71; Al 3.75 3.00 9.32; Al -3.45 1.66 9.99; Al -1.04 4.41 -9.71; Al -1.04 -4.68 9.88; Cu 4.96 -2.43 9.60; Cu 4.96 -2.87 -9.61; Al 1.36 -0.77 11.17; Al -1.04 -1.27 -11.17; Al 1.36 0.50 -11.33; Al 3.75 -4.68 9.88; Cu 0.18 2.85 -11.25; Al -3.44 -0.77 11.17; Al -1.03 1.00 11.66; Cu -2.26 2.85 -11.25; Al 3.76 -1.27 -11.17; Al -3.44 0.50 -11.33; Cu 2.54 2.85 -11.25; Al -1.04 -2.04 11.76; Al 1.36 -3.91 11.30; Cu 0.15 3.32 11.59; Al -1.04 -4.41 -11.23; Al -5.83 4.40 -9.71; Cu -2.23 3.31 11.58; Al 3.77 1.00 11.66; Cu 2.57 3.32 11.58; Al 1.36 -2.58 -11.98; Al -3.44 -3.91 11.29; Cu -4.62 2.85 -11.25; Al 3.76 -2.05 11.76; Al -1.04 1.22 -12.48; Al 3.76 -4.41 -11.23; Al -3.44 -2.58 -11.98; Cu -4.64 3.31 11.59; Al 3.76 1.22 -12.48; Al 1.36 1.86 13.19; Cu 0.19 -0.66 -13.38; Cu -2.26 -0.66 -13.38; Cu 2.54 -0.66 -13.38; Al -1.04 -4.36 12.90; Al -1.04 4.22 -12.99; Al -3.44 1.86 13.19; Al 3.76 -4.36 12.90; Cu -4.61 -0.66 -13.38; Al -5.84 4.22 -12.99"}, "run_times": ["relaxations with the learned potential PET-MAD, which propose the guest's sites, 3 runs (96 to 168 atoms): 34 to 555 s each on 16 vCPUs (AMD EPYC, Intel Xeon).", "r²SCAN relaxation, 20 runs (96 to 168 atoms): 80 to 1,009 s each on 8 vCPUs (AMD EPYC, Intel Xeon).", "r²SCAN single point, with a search for lower electronic states, in the DFT code, 2 runs (96 atoms): 375 to 403 s each on 8 vCPUs (AMD EPYC).", "PBEsol stresses of the perfect crystal, for its lattice, in the DFT code (6 atoms): 51 s on 16 vCPUs (AMD EPYC).", "PBEsol single point, with a search for lower electronic states, in the DFT code, 2 runs (96 atoms): 158 to 162 s each on 8 vCPUs (AMD EPYC).", "RPBE stresses of the perfect crystal, for its lattice, in the DFT code (6 atoms): 49 s on 16 vCPUs (AMD EPYC).", "RPBE single point, with a search for lower electronic states, in the DFT code, 2 runs (96 atoms): 138 to 191 s each on 8 vCPUs (AMD EPYC).", "r²SCAN single point, with a search for lower electronic states, in the DFT code, 9 runs (168 atoms): 27 to 40 s each on one H200.", "PBEsol single point, with a search for lower electronic states, in the DFT code, 4 runs (168 atoms): 17 to 25 s each on one H200.", "PBEsol single point, with a search for lower electronic states, in the DFT code (168 atoms): 19 s on one H100.", "RPBE single point, with a search for lower electronic states, in the DFT code, 3 runs (168 atoms): 17 to 23 s each on one H200.", "RPBE single point, with a search for lower electronic states, in the DFT code, 2 runs (168 atoms): 23 s each on one H100."]}